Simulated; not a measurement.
{"formula": "ZnSnSbAs", "space_group": "R3m", "property": "band gap", "method": {"name": "HSE06, without phonons or spin–orbit coupling, but for the values that name the coupling", "program": "dft"}, "notes": ["The change that spin–orbit coupling makes to the gap is from HSE06 made self-consistent with it.", "The gap with the coupling is the one to compare with measurement.", "In our tests on 16 gaps under 4 eV, HSE06 with the coupling was 0.2 eV narrower than measured on average, and it can be 1 eV narrower in an ionic crystal.", "Coordinates of k are in the reciprocal axes of the conventional cell."], "structure": {"cell": {"a": 4.262, "c": 21.247}, "sites": [["Zn", "3a", 0, 0, 0], ["Sn", "3a", 0, 0, 0.4716], ["Sb", "3a", 0, 0, 0.8685], ["As", "3a", 0, 0, 0.3502]], "relaxed_in": "r²SCAN+rVV10", "starting_structure": "a calculated one from the Alexandria database"}, "values": {"band_gap_eV": 0.42, "gap_type": "indirect", "valence_top_at": "Γ", "conduction_bottom_at": "zone-boundary point k = (0, 0.5, 1)", "least_direct_gap_eV": 0.66, "least_direct_gap_at": "Γ", "band_gap_with_spin_orbit_eV": 0.24, "least_direct_gap_with_spin_orbit_eV": 0.49}, "ground_state": {"method": "r²SCAN+rVV10", "program": "dft", "energy_above_hull_meV_per_atom": 40, "band_gap_eV": 0.1, "band_gap_with_spin_orbit_eV": 0.0, "magnetic_order": "none"}, "notes_on_the_results": {"on_the_method": {"known_error": "In our tests on 27 semiconductors to which it gave under 1 eV, HSE06 missed the measured gap by 0.2 eV on average."}}, "run_times": {"this_property": ["HSE06 single point with band energies, 2 runs (4 atoms, 196 k-points, bands at 3 k-points): 70 to 71 s each on 16 vCPUs (AMD EPYC).", "HSE06+SOC single point with band energies, 2 runs (4 atoms, 196 k-points): 4.5 min (bands at 1 k-point) and 6.8 min (bands at 3 k-points) on 16 vCPUs.", "Together these used 3.6 vCPU-hours."]}}